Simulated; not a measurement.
{"material": "amorphous SiO₂/largely crystalline HfO₂ with an oxide layer of U, at 3.6×10¹⁴ cations/cm²", "family": "thinner and thicker dipole layers between amorphous silica and largely crystalline hafnia", "design": {"dopant": "U", "codopant": null, "share": 50, "cations": 4}, "added_cations_1e14_per_cm2": {"U": 3.63}, "method": "Learned potentials made this structure. NEP89 quenched the two films, and PET-MAD relaxed them, and then, with every mass set to 25 u, melted the middle of the stack at 5000 K, held it at 3200 K for 4.5 ps, cooled it to 1400 K in 9 ps and then to 100 K, and relaxed it. r²SCAN at 500 eV (PAW, Γ point, dipole correction) then relaxed it for up to 12 steps, towards 0.12 eV/Å. Atoms tagged 0 stayed where the potentials put them, and those tagged 2 moved as one body. The undoped stacks' and crystalline oxides' values were calculated beforehand in the DFT code, with the same PAW files. A threshold shift is the vacuum step of a blank, which is the same stack with a layer of HfO₂, less this stack's. The blank's layer has as many cations as this one. What HSE06 adds to the blank is taken from a blank with eight. No cell was tested for whether bonds still join the silica to the hafnia.", "check_against_measurements": "At this dose the method failed its check. With La, Al and Y, mean shifts from the blank were 0.165 V off, where predicting no shift gives 0.166, though the three came out in the measured order. From the stack with no layer, which wasn't the check's zero, they were 0.05 V off. The measured values were interpolated or scaled from other doses, and the other elements and quantities are unchecked at this one. No measured shift was compared for U.", "limits": "There is no silicon channel, gate metal or fixed charge, and the layer was put at the interface by hand. The potentials have no explicit long-range electrostatics. PET-MAD's energies favour large dipoles more than r²SCAN's do, so it probably exaggerates differences between layers. The slab's free faces can set its gap. The melt's height is fixed by an assumed volume for each oxide, which the added thickness mostly repeats.", "note": "This is one small glass. Its step scatters from glass to glass by 0.6 to 1.2 V, depending on the layer, so only the mean of many is a prediction. A state's shares are as the DFT code divides it among the atoms, and another division would give other shares.", "zero_of_the_shifts": "The blank only adds HfO₂ to HfO₂, which should shift nothing, yet its vacuum step lies 0.21 ± 0.05 V from that of the stack with no layer, for an unknown cause. So the zero of these shifts is unsure by about that much, and those from the blank were mostly more negative than the measured ones.", "threshold_shift_of_all_cells_V": {"mean": -0.295, "standard_error": 0.068, "cells": 122, "mean_from_the_stack_with_no_layer": -0.094}, "r2SCAN": {"vacuum_step_hafnia_less_silica_eV": -0.963, "slab_gap_eV": 1.269, "highest_filled_state_shares": {"Si": 0.0, "O": 0.95, "Hf": 0.05, "U": 0.0}, "lowest_empty_state_shares": {"Si": 0.0, "O": 0.09, "Hf": 0.0, "U": 0.91}, "threshold_shift_V": -0.862, "largest_force_left_eV_per_angstrom": 0.084, "dopants": {"U": {"effective_coordination_number": 4.51, "oxygen_bond_angstrom": 2.021, "share_of_its_oxygens_on_Si": 0.35, "share_of_its_oxygens_on_Hf": 0.65}}, "Si_O_Si_bridges": 41, "oxygens_on_one_Si": 14, "O_O_bonds": 0}, "structure_from_the_learned_potentials": {"cell_angstrom": [10.5, 10.5, 29.0], "elements": "Si O Si O O O O O O Si O O Si O O O Si O O O Si O O O Si O O O O O Si O Si Si Si Si Si Si O O O O O Si Si O O O Si O O Si O Si Si O O Si O Si O O O O Si O O O O O Si O O Hf O O O O O O O O Hf Hf O Hf O O Hf O O O O O O O O O Hf Hf Hf Hf Hf Hf Hf O Hf O O O O O Hf Hf Hf Hf O O O Hf O O O Hf O O O Hf O O O O O Hf Hf O O O O Hf O Hf O O O O O O U U U O U O O O O O O O", "tags": "0010100110000100011111110000010100001110001101101101011001100100011011102112212211121121212121122212121112211112112122112222112222121221121212211111111111111111", "positions_angstrom": [[4.132, 8.754, 6.085], [2.688, 8.373, 5.384], [6.026, 10.176, 14.174], [7.721, 10.191, 6.446], [8.74, 8.075, 12.376], [3.812, 10.216, 6.693], [1.936, 1.716, 6.204], [3.556, 3.135, 10.139], [1.125, 8.848, 11.461], [5.612, 3.394, 6.797], [0.353, 2.418, 8.294], [10.269, 0.332, 6.8], [8.254, 7.881, 8.621], [9.39, 3.05, 10.414], [8.756, 3.938, 8.056], [3.432, 5.638, 8.504], [9.342, 2.672, 8.887], [1.276, 1.513, 10.603], [10.114, 5.611, 14.384], [5.673, 1.911, 10.83], [1.714, 7.33, 11.283], [5.807, 4.473, 10.818], [5.452, 10.422, 12.659], [1.2, 6.431, 10.011], [0.407, 1.832, 6.755], [3.043, 1.366, 8.473], [9.001, 9.326, 8.604], [4.945, 4.82, 6.374], [0.233, 7.231, 5.705], [10.123, 8.951, 14.383], [9.237, 6.753, 6.143], [3.174, 7.604, 10.465], [8.638, 3.799, 6.429], [2.546, 6.866, 9.128], [3.883, 5.871, 6.948], [1.753, 7.31, 6.231], [0.864, 5.198, 13.396], [4.712, 1.144, 11.923], [3.94, 2.067, 13.01], [9.83, 2.774, 5.928], [2.514, 5.866, 6.053], [5.71, 3.415, 8.401], [5.835, 1.075, 14.974], [0.199, 9.428, 18.399], [7.04, 8.724, 6.227], [7.989, 3.852, 12.343], [9.707, 0.2, 18.494], [8.46, 1.379, 8.409], [5.195, 3.25, 9.972], [3.48, 0.563, 10.99], [4.424, 7.41, 6.973], [8.137, 6.898, 11.495], [5.634, 8.903, 5.423], [6.559, 4.651, 12.268], [9.345, 4.188, 11.548], [9.16, 6.843, 7.766], [8.917, 5.226, 5.716], [2.754, 1.711, 10.003], [7.733, 7.488, 10.059], [3.354, 1.25, 6.905], [6.888, 8.104, 7.749], [9.218, 5.746, 11.118], [7.098, 3.296, 6.132], [4.581, 2.198, 6.393], [8.854, 0.055, 7.559], [5.785, 4.112, 13.528], [7.587, 9.828, 14.011], [1.863, 7.658, 7.85], [6.889, 6.248, 12.28], [2.018, 4.449, 14.213], [8.962, 9.356, 13.331], [8.114, 7.74, 5.481], [9.221, 1.567, 23.562], [6.899, 4.931, 18.156], [1.505, 6.52, 12.658], [6.412, 1.565, 23.612], [9.222, 5.07, 23.56], [8.01, 8.59, 20.005], [1.482, 3.316, 21.801], [3.977, 8.566, 23.563], [7.334, 4.754, 16.031], [5.768, 3.209, 17.919], [10.052, 7.375, 15.668], [0.016, 10.314, 23.189], [0.29, 8.508, 19.733], [1.513, 5.01, 18.22], [3.972, 1.572, 23.558], [2.887, 3.487, 17.748], [7.849, 1.567, 22.09], [7.33, 9.708, 17.338], [4.013, 6.815, 21.604], [1.23, 1.69, 13.49], [9.228, 8.568, 23.563], [9.61, 0.059, 12.439], [0.684, 2.874, 18.983], [3.969, 5.07, 23.564], [6.411, 5.065, 23.614], [4.007, 3.323, 21.604], [4.233, 3.406, 19.253], [5.266, 6.816, 23.189], [9.515, 4.016, 15.957], [2.601, 5.068, 22.088], [9.386, 3.396, 19.582], [9.39, 7.059, 19.479], [3.961, 6.829, 19.426], [6.732, 3.317, 21.8], [0.019, 6.816, 23.185], [8.642, 3.649, 17.749], [5.287, 5.21, 19.413], [5.331, 8.226, 18.852], [2.812, 4.928, 19.948], [9.258, 3.315, 21.606], [1.671, 1.761, 17.671], [2.824, 2.68, 14.515], [7.849, 5.067, 22.089], [4.189, 10.113, 19.385], [9.261, 10.315, 21.605], [1.162, 5.067, 23.611], [5.897, 0.469, 19.304], [7.826, 10.437, 19.262], [1.162, 1.565, 23.616], [6.418, 8.568, 23.615], [6.735, 10.316, 21.797], [5.261, 3.317, 23.187], [5.227, 9.028, 15.012], [0.012, 5.346, 19.533], [6.737, 6.818, 21.803], [5.269, 10.315, 23.188], [1.485, 10.317, 21.801], [4.012, 10.313, 21.606], [0.052, 5.588, 16.844], [9.262, 6.818, 21.603], [5.582, 6.389, 16.923], [2.604, 8.568, 22.089], [2.598, 1.567, 22.09], [3.178, 1.453, 19.397], [4.429, 3.389, 15.568], [1.488, 6.818, 21.795], [0.569, 2.813, 16.279], [0.012, 3.315, 23.189], [4.035, 9.696, 17.308], [7.854, 8.567, 22.09], [1.168, 8.565, 23.612], [2.711, 1.177, 15.903], [8.062, 7.532, 15.608], [8.198, 2.621, 15.071], [2.653, 6.573, 17.972], [1.726, 7.966, 15.692], [1.185, 0.194, 12.328], [2.936, 9.461, 15.746], [6.519, 8.025, 16.932], [7.882, 6.742, 18.122], [6.321, 3.074, 15.392], [0.229, 4.108, 12.366], [1.516, 10.138, 17.718], [10.024, 8.233, 17.486], [3.022, 8.558, 20.03], [7.992, 4.945, 19.958], [8.16, 1.791, 19.996], [2.479, 9.794, 13.822]]}, "structure_after_r2SCAN": {"cell_angstrom": [10.5, 10.5, 29.0], "elements": "Si O Si O O O O O O Si O O Si O O O Si O O O Si O O O Si O O O O O Si O Si Si Si Si Si Si O O O O O Si Si O O O Si O O Si O Si Si O O Si O Si O O O O Si O O O O O Si O O Hf O O O O O O O O Hf Hf O Hf O O Hf O O O O O O O O O Hf Hf Hf Hf Hf Hf Hf O Hf O O O O O Hf Hf Hf Hf O O O Hf O O O Hf O O O Hf O O O O O Hf Hf O O O O Hf O Hf O O O O O O U U U O U O O O O O O O", "tags": "0010100110000100011111110000010100001110001101101101011001100100011011102112212211121121212121122212121112211112112122112222112222121221121212211111111111111111", "positions_angstrom": [[4.132, 8.754, 6.085], [2.688, 8.373, 5.384], [6.428, 10.32, 14.144], [7.721, 10.191, 6.446], [8.971, 8.115, 12.334], [3.812, 10.216, 6.693], [1.936, 1.716, 6.204], [3.764, 3.07, 10.216], [1.39, 8.904, 11.571], [5.612, 3.394, 6.797], [0.353, 2.418, 8.294], [10.269, 0.332, 6.8], [8.254, 7.881, 8.621], [9.468, 3.074, 10.412], [8.756, 3.938, 8.056], [3.432, 5.638, 8.504], [9.342, 2.672, 8.887], [1.553, 1.482, 10.785], [10.52, 5.642, 14.413], [5.962, 1.863, 10.726], [1.917, 7.384, 11.306], [6.025, 4.42, 10.888], [5.863, 10.437, 12.613], [1.244, 6.513, 10.085], [0.407, 1.832, 6.755], [3.043, 1.366, 8.473], [9.001, 9.326, 8.604], [4.945, 4.82, 6.374], [0.233, 7.231, 5.705], [10.586, 9.031, 14.193], [9.237, 6.753, 6.143], [3.301, 7.608, 10.397], [8.638, 3.799, 6.429], [2.546, 6.866, 9.128], [3.883, 5.871, 6.948], [1.753, 7.31, 6.231], [1.178, 5.194, 13.339], [5.039, 1.071, 11.825], [4.278, 2.027, 12.899], [9.83, 2.774, 5.928], [2.514, 5.866, 6.053], [5.71, 3.415, 8.401], [6.255, 1.249, 14.89], [0.752, 9.646, 18.366], [7.04, 8.724, 6.227], [8.226, 3.898, 12.439], [10.308, 0.459, 18.466], [8.46, 1.379, 8.409], [5.385, 3.233, 9.998], [3.794, 0.471, 10.925], [4.424, 7.41, 6.973], [8.298, 6.93, 11.494], [5.634, 8.903, 5.423], [6.783, 4.675, 12.327], [9.53, 4.218, 11.544], [9.16, 6.843, 7.766], [8.917, 5.226, 5.716], [2.972, 1.646, 10.046], [7.791, 7.5, 10.084], [3.354, 1.25, 6.905], [6.888, 8.104, 7.749], [9.35, 5.764, 11.094], [7.098, 3.296, 6.132], [4.581, 2.198, 6.393], [8.854, 0.055, 7.559], [6.034, 4.173, 13.629], [7.982, 9.901, 14.056], [1.863, 7.658, 7.85], [7.085, 6.277, 12.331], [2.39, 4.426, 14.051], [9.287, 9.39, 13.27], [8.114, 7.74, 5.481], [9.835, 1.906, 23.615], [7.427, 5.232, 18.192], [1.809, 6.551, 12.672], [7.026, 1.904, 23.665], [9.836, 5.408, 23.613], [8.59, 8.911, 20.048], [2.096, 3.655, 21.854], [4.591, 8.904, 23.616], [7.743, 4.926, 16.045], [6.25, 3.514, 17.904], [10.595, 7.53, 15.664], [0.63, 10.653, 23.242], [0.848, 8.745, 19.702], [2.085, 5.361, 18.237], [4.586, 1.911, 23.611], [3.365, 3.775, 17.785], [8.463, 1.906, 22.142], [7.93, 9.958, 17.377], [4.627, 7.154, 21.656], [1.529, 1.722, 13.624], [9.842, 8.907, 23.616], [9.904, 0.133, 12.393], [1.22, 3.142, 19.055], [4.583, 5.408, 23.617], [7.025, 5.404, 23.666], [4.621, 3.662, 21.656], [4.731, 3.725, 19.286], [5.88, 7.155, 23.242], [9.976, 4.172, 16.006], [3.215, 5.406, 22.14], [9.958, 3.748, 19.644], [9.903, 7.335, 19.544], [4.531, 7.158, 19.477], [7.346, 3.655, 21.852], [0.633, 7.155, 23.238], [9.151, 3.976, 17.825], [5.839, 5.508, 19.438], [5.899, 8.539, 18.855], [3.377, 5.265, 19.97], [9.872, 3.654, 21.658], [2.151, 2.029, 17.735], [3.308, 2.74, 14.428], [8.463, 5.406, 22.142], [4.801, 10.456, 19.452], [9.875, 10.654, 21.658], [1.776, 5.406, 23.663], [6.519, 0.785, 19.32], [8.446, 10.76, 19.319], [1.776, 1.904, 23.669], [7.032, 8.907, 23.668], [7.349, 10.654, 21.85], [5.875, 3.656, 23.24], [5.631, 9.217, 15.052], [0.583, 5.663, 19.534], [7.351, 7.156, 21.855], [5.883, 10.654, 23.24], [2.099, 10.656, 21.854], [4.626, 10.652, 21.659], [0.62, 5.804, 16.817], [9.876, 7.157, 21.656], [6.142, 6.694, 16.956], [3.218, 8.906, 22.142], [3.212, 1.906, 22.143], [3.752, 1.767, 19.446], [4.802, 3.434, 15.626], [2.102, 7.157, 21.848], [0.996, 2.97, 16.351], [0.626, 3.654, 23.242], [4.651, 10.142, 17.338], [8.468, 8.906, 22.143], [1.783, 8.904, 23.665], [3.136, 1.355, 15.921], [8.626, 7.711, 15.636], [8.622, 2.764, 15.216], [3.238, 6.92, 17.984], [2.2, 8.267, 15.708], [1.475, 0.193, 12.519], [3.466, 9.691, 15.885], [7.088, 8.313, 16.955], [8.415, 7.035, 18.14], [6.726, 3.239, 15.496], [0.457, 4.167, 12.302], [2.101, 10.341, 17.73], [10.578, 8.494, 17.416], [3.622, 8.893, 20.062], [8.569, 5.316, 20.005], [8.78, 2.106, 20.038], [2.969, 10.014, 13.901]]}, "run_times": ["melt and quench of 2 cells with the learned potential PET-MAD, 64 runs (160 atoms): 1,976 to 4,891 s each on 4 vCPUs (AMD EPYC, Intel Xeon).", "r²SCAN relaxation, 128 runs (160 atoms): 357 to 4,882 s each on 16 vCPUs (AMD EPYC, Intel Xeon).", "HSE06 single point, 4 runs (160 atoms): 571 to 777 s each on 16 vCPUs (AMD EPYC)."]}